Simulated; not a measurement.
{"formula": "Ho2Mo2C3", "space_group": "C2/m", "property": "Seebeck coefficient against doping and temperature", "of": {"carriers": "holes"}, "method": {"name": "Boltzmann equation at a constant relaxation time, on r²SCAN's bands with spin–orbit coupling", "program": "VASP 6.6.1 and BoltzTraP2 26.3.1", "known_error": "In our tests on six undoped semimetals at 300 K, it had the wrong sign in four, and missed the measured coefficients by 9 to 177 μV/K. In later tests with our DFT code on ScAs and WSi₂, whose bands overlap by over 1 eV, it had the right signs, and missed their small coefficients by up to 7 μV/K. Our only test on a doped crystal whose bands overlap by over 0.1 eV in r²SCAN was Cu₃SbSe₄, which is really a semiconductor, and there it missed measured coefficients by up to 340 μV/K."}, "notes": ["The bands are VASP's, with its own PAW files, since our DFT code can't give spin–orbit coupling with the PAW files that we made to hold 4f in the core. So their gap without the coupling can differ from the ground state's.", "Each mass is that of one parabolic band with as many holes and the same conductivity or Seebeck coefficient. Those are of the holes alone, and count the undoped crystal's own among them.", "The values without an axis are for grains of all orientations side by side. In so low a symmetry the axes are the conductivity's principal ones, which are found anew at each doping and temperature.", "While one sign of carrier conducts, the coefficient depends on how the relaxation time changes with energy, and not on its length. The second set of values has scattering in proportion to the density of states, which in doped crystals missed measurements by more, nearly always falling short, and sometimes had the wrong sign. Among undoped semimetals it had the measured sign in CoSi, NbP, NbAs, TaAs and ScAs, but on r²SCAN's bands not in Fe₂VAl.", "Doping only moves the Fermi level in the static crystal's bands, which is crude at 10²¹ per cm³. Phonon drag and polarons are left out, and whether the crystal can be so doped or so heated isn't calculated.", "The remaining notes are on the crystal's structure and ground state.", "Ho is calculated as trivalent, with its 4f electrons held in the core, so their moment and levels are left out. Its PAW file is pslibrary's, regenerated with an added f projector that was set by agreement with VASP."], "caution": "Some of these results are doubtful; see the notes after them.", "values": {"net_doping_per_cm3": [1e+18, 1e+19, 1e+20, 1e+21], "seebeck_coefficient_microvolt_per_K": {"300 K": [-10, -10, -10, -2], "600 K": [-15, -15, -14, -7], "900 K": [-15, -15, -15, -9]}, "seebeck_coefficient_with_scattering_by_density_of_states_microvolt_per_K": {"300 K": [0, 0, -1, -15], "600 K": [-1, -1, -3, -14], "900 K": [0, 0, -1, -11]}, "seebeck_coefficient_by_axis_microvolt_per_K": {"best conducting": {"300 K": [-2, -2, -1, 7], "600 K": [-2, -2, -1, 6], "900 K": [-1, -1, -1, 4]}, "second": {"300 K": [-12, -12, -11, -8], "600 K": [-18, -18, -18, -13], "900 K": [-19, -19, -19, -13]}, "third": {"300 K": [-25, -25, -25, -17], "600 K": [-36, -36, -36, -28], "900 K": [-39, -39, -38, -32]}}, "conductivity_over_relaxation_time_1e18_per_ohm_m_s": {"300 K": [170, 170, 170, 160], "600 K": [170, 170, 170, 170], "900 K": [180, 180, 180, 170]}, "conductivity_over_relaxation_time_by_axis_1e18_per_ohm_m_s": {"best conducting": {"300 K": [230, 230, 230, 240], "600 K": [240, 240, 240, 240], "900 K": [250, 250, 250, 250]}, "second": {"300 K": [170, 170, 170, 150], "600 K": [170, 170, 170, 160], "900 K": [170, 170, 170, 170]}, "third": {"300 K": [110, 110, 110, 87], "600 K": [110, 110, 110, 95], "900 K": [110, 110, 110, 100]}}, "undoped_seebeck_coefficient_microvolt_per_K": {"300 K": -10, "600 K": -15, "900 K": -15}, "undoped_seebeck_coefficient_with_scattering_by_density_of_states_microvolt_per_K": {"300 K": 0, "600 K": -1, "900 K": 0}, "undoped_seebeck_coefficient_by_axis_microvolt_per_K": {"best conducting": {"300 K": -2, "600 K": -2, "900 K": -1}, "second": {"300 K": -12, "600 K": -18, "900 K": -19}, "third": {"300 K": -25, "600 K": -36, "900 K": -39}}, "undoped_conductivity_over_relaxation_time_1e18_per_ohm_m_s": {"300 K": 170, "600 K": 170, "900 K": 180}, "undoped_conductivity_over_relaxation_time_by_axis_1e18_per_ohm_m_s": {"best conducting": {"300 K": 230, "600 K": 240, "900 K": 250}, "second": {"300 K": 170, "600 K": 170, "900 K": 170}, "third": {"300 K": 110, "600 K": 110, "900 K": 110}}, "undoped_carriers_of_each_sign_per_cm3": {"300 K": 1.7e+21, "600 K": 1.8e+21, "900 K": 2e+21}, "fermi_level_below_the_valence_band_top_eV": {"300 K": [0.62, 0.62, 0.63, 0.7], "600 K": [0.63, 0.63, 0.63, 0.69], "900 K": [0.63, 0.63, 0.64, 0.69]}, "conductivity_mass_in_electron_masses": {"300 K": [0.67, 0.67, 0.68, 0.78], "600 K": [0.69, 0.69, 0.7, 0.78], "900 K": [0.73, 0.73, 0.74, 0.8]}, "seebeck_mass_in_electron_masses": {"300 K": [0.4, 0.41, 0.43, 0.99], "600 K": [0.7, 0.7, 0.72, 1.0], "900 K": [0.88, 0.88, 0.9, 1.1]}, "overlap_of_these_bands_eV": 1.16}, "structure": {"cell": {"a": 11.666, "b": 3.326, "c": 5.689, "beta": 112.28}, "sites": [["Ho", "4i", 0.3898, 0, 0.1751], ["Mo", "4i", 0.157, 0, 0.326], ["C", "2a", 0, 0, 0], ["C", "4i", 0.2485, 0, 0.7338]], "relaxed_in": "r²SCAN", "starting_structure": "a measured one from the Crystallography Open Database"}, "ground_state": {"method": "r²SCAN", "program": "our DFT code", "energy_above_hull_meV_per_atom": 0, "magnetic_order_without_4f_moments": "none"}, "notes_on_the_results": {"notes": ["The undoped crystal's own electrons and holes change the coefficient by 10 μV/K or more up to 10²¹ per cm³ at 300 K, up to 10²¹ at 600 K and up to 10²¹ at 900 K, and the second set's often at heavier doping and lower temperature too. Those values, of which some even have their sign reversed, hang on the overlap, and on giving electrons and holes the same relaxation time. r²SCAN can close a real gap.", "The bands have an overlap of 1.16 eV, against an overlap of 1.15 eV without spin–orbit coupling. A narrow gap or an overlap can change much with the method, and these results with it. The 4f electrons of Ho are held in the core. That leaves out their moments, which would scatter the carriers, and their levels, which may lie in the gap and trap them.", "Within 0.3 eV of their top, the valence bands have maxima at a point near k = (0.1, 0, 0.42) (2 valleys). Here k is in the reciprocal axes of the conventional cell. Valleys with a barrier of under 15 meV between them count as one.", "BoltzTraP2 interpolated the bands from 665 k-points that symmetry leaves distinct, and misses further points in and around the overlap by about 6 meV.", "If the real crystal has a gap, even HSE06 may leave it too narrow or closed, since the structure was relaxed without one, which can move the bonds that set it.", "The undoped values hang on the overlap, and the coefficient above all on the assumption that electrons and holes have the same relaxation time.", "No doping that was calculated gives the coefficient the carriers' own sign, so they have no power factor.", "The remaining notes are on the crystal's structure and ground state.", "Learned potentials relaxed some other structures of this formula and put them higher, and DFT didn't calculate them, so one may still be lower."]}, "run_times": {"this_property": ["VASP, r²SCAN single point (7 atoms, 48 k-points, light settings): 46 s on 4 vCPUs (AMD EPYC).", "VASP, r²SCAN single point (7 atoms, 480 k-points): 90 s on 16 vCPUs (AMD EPYC).", "VASP, r²SCAN single point with band energies (7 atoms, 432 k-points, bands at 325 k-points): 3.7 min on 16 vCPUs (AMD EPYC).", "VASP, r²SCAN+SOC single point with band energies, 3 runs (7 atoms, 540 k-points): from 13 min (bands at 121 k-points) to 21 min (bands at 273 k-points) on 32 vCPUs (AMD EPYC), summing to 55 min.", "BoltzTraP2, band interpolation and Boltzmann transport (7 atoms, 14 bands, 665 irreducible k-points): 20 s on 4 vCPUs (AMD EPYC).", "BoltzTraP2, band interpolation and search for valleys (7 atoms, 14 bands, 665 irreducible k-points): 12 s on 4 vCPUs (AMD EPYC).", "Together these used 31 vCPU-hours."]}}